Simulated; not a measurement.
{"formula": "BaCaMgP2", "space_group": "Cmc2_1", "property": "band gap under pressure", "method": {"name": "r²SCAN+rVV10, from cells of slightly less and more volume with the shape and atoms relaxed, at 0 K", "program": "dft", "known_error": "In our tests of r²SCAN on nine mostly stiff crystals without moments, the gap's dE/d ln V was on average 1.0 eV from the measured one and its dE/dP 7 meV per GPa, though a soft crystal's error per GPa can be many times that."}, "caution": "The crystal's structure or ground state is in some doubt; see the notes after the results.", "values": {"gap_slope_with_pressure_meV_per_GPa": -55.6, "gap_slope_with_log_volume_eV": 2.64, "least_direct_gap_slope_with_log_volume_eV": 2.56, "hydrostatic_bulk_modulus_GPa": 47.6}, "structure": {"cell": {"a": 4.34, "b": 17.305, "c": 6.976}, "sites": [["Ba", "4a", 0, 0.1988, 0], ["Ca", "4a", 0, 0.0271, 0.2953], ["Mg", "4a", 0, 0.4078, 0.131], ["P", "4a", 0, 0.1617, 0.5381], ["P", "4a", 0, 0.4469, 0.5028]], "relaxed_in": "r²SCAN+rVV10", "starting_structure": "a calculated one from the Open Quantum Materials Database"}, "ground_state": {"method": "r²SCAN+rVV10", "program": "dft", "energy_above_hull_meV_per_atom": 0, "band_gap_eV": 1.04, "magnetic_order": "none"}, "notes_on_the_results": {"notes": ["With 2% less and more volume (steps of 0.02 in ln V), and the shape and atoms relaxed, the pressure changes by +1.00 and −0.91 GPa, which is a bulk modulus of 47.6 GPa. Each 1% of volume changes a by 0.23%, b by 0.24% and c by 0.53%.", "The r²SCAN+rVV10 gap changes by −53 meV when squeezed and by +53 meV when stretched, so dE/d ln V is 2.64 eV and dE/dP is −55.6 meV per GPa.", "The least direct gap changes by −53 meV when squeezed and by +50 meV when stretched, so its dE/d ln V is 2.56 eV and its dE/dP is −53.9 meV per GPa.", "The remaining notes are on the crystal's structure and ground state.", "At its size, the gap in r²SCAN+rVV10 is typically 20 to 40% too narrow, by our tests, and can be under half the real one."]}, "run_times": {"this_property": ["r²SCAN+rVV10 relaxation in a fixed cell, 8 runs (10 atoms, 162 k-points): from 14 s (2 steps) to 34 s (4 steps) on 16 vCPUs, summing to 2.6 min.", "r²SCAN+rVV10 single point with band energies, 3 runs (10 atoms, 40 k-points): from 19 s (bands at 27 k-points) to 23 s (bands at 50 k-points) on 4 vCPUs (AMD EPYC), summing to 65 s.", "Together these used 46 vCPU-minutes."]}}